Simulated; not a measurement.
{"formula": "MnCu2Zn", "space_group": "Pmn2_1", "property": "magnetic ground state among collinear orders", "method": {"name": "r²SCAN", "program": "dft", "known_error": "On metals of V to Ni other than oxides and halides in our tests, it told rightly whether a magnet has a net moment or is an antiferromagnet in 82 of 96, made strong magnets' net moments 14% too large on average, and gave moments to 13 of 22 that have no magnetic order. Its competing phases and elements may have used any of our builds. Put on one zero, their energies agreed within 0.13 meV per atom in nine of ten, but about one magnetic run in fifty ended in another state."}, "notes": ["The moments are spins alone, and a site's is that within a sphere whose radius is about 0.4 of its atom's shortest bond.", "A label such as Cu2 counts that element's sites, in the structure's order.", "The crystal's structure is within 0.1 Å of space group Imm2.", "Plain r²SCAN's moments in the antiferromagnetic metals that we tested were about right where the measured ones are large, but 1 to 2 μB too high where those are about 2 μB or less. Plain r²SCAN also gives moments, small or large, to many metals that have no magnetic order."], "caution": "Some of these results are doubtful; see the notes after them.", "values": {"magnetic_order": "antiferromagnetic", "kind_of_order_is_decided_in_this_method": true, "net_moment_μB_per_formula_unit": 0.0, "site_moments_μB": {"Mn": [3.86, -3.86], "Cu2": [0.06, -0.06]}, "list_of_orders": [{"order": "spins opposed in half of the Mn–Mn pairs at 3.75 Å, half at 4.51 Å and all at 7.30 Å", "energy_meV_per_magnetic_atom": -15.1}, {"order": "parallel spins", "energy_meV_per_magnetic_atom": 0}, {"order": "the ground state's order (spins opposed in half of the Mn–Mn pairs at 3.75 Å, half at 4.51 Å and none at 7.30 Å)", "energy_meV_per_magnetic_atom": 0.1}, {"order": "spins opposed in half of the Mn–Mn pairs at 3.75 Å, 3/4 at 4.51 Å and none at 7.30 Å", "energy_meV_per_magnetic_atom": 64}, {"order": "spins opposed in all of the Mn–Mn pairs at 3.75 Å, half at 4.51 Å and all at 7.30 Å", "energy_meV_per_magnetic_atom": 124}]}, "structure": {"cell": {"a": 3.577, "b": 3.815, "c": 7.508}, "sites": [["Mn", "2a", 0, 0.2481, 0], ["Cu", "2a", 0, 0.2567, 0.4988], ["Cu", "2a", 0, 0.754, 0.7503], ["Zn", "2a", 0, 0.7495, 0.2471]], "relaxed_in": "r²SCAN", "starting_structure": "a calculated one from the Alexandria database"}, "ground_state": {"method": "r²SCAN", "program": "dft", "energy_above_hull_meV_per_atom": 34}, "notes_on_the_results": {"notes": ["By their coarse meshes of k-points, the list's energies can be several meV off.", "The crystal's relaxation began in space group I-4m2 with 4 atoms in the primitive cell, and didn't keep that symmetry.", "Another structure of this formula, one built by analogy with a form of MnAu₂Zn, in space group Fm-3m, lies 8 meV per atom below the crystal.", "Spins are parallel out to 3.58 Å, and opposed in all of the Mn–Mn pairs at 3.82 Å and in half at 4.57 Å. The spins form (010) layers 1.9 Å apart, two up and two down. In the usual tetragonal axes of the undistorted crystal, they are (100) layers.", "This is the lowest state found from seven collinear starts. The list's distances and energies, per Mn, are from rougher runs with fewer k-points, on the structure relaxed from parallel spins. With the two compared states relaxed and with the full k-points, this state lies 23 meV per Mn below parallel spins. The order that is lowest in the list ends 9.6 meV per Mn above this one. The list leaves out further states, from +141 up.", "By our own fit to the orders' energies, the couplings compete. So a non-collinear order, which this search leaves out, may be lower.", "This order ends lower than in the list, after a relaxation that strains the crystal by up to 4.8%."]}}